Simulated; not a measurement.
{"layers_of": "EtCp", "formula": "C7H9", "series": "Only the coverage changes.", "abbreviations": {"EtCp": "ethylcyclopentadienyl, C7H9"}, "face": "Ni₂Al₃(10-11)", "about": "Part of a network of reactions for the thermal atomic layer deposition of Ni2Al3 on itself. The slab was cut from the crystal at rev-vdW-DF2's lattice (a = 4.023, c = 4.895 Å), and is 8.5 Å thick, with its lowest 56% of atoms held and Al outermost. In rev-vdW-DF2 it had the lowest surface energy of 27 endings of 9 low-index faces that aren't polar, each in its smallest cell, at chemical potentials midway between those of the film's equilibria with its two neighbouring solids. In rev-vdW-DF2's tests of this slab with Cl, CO and an adatom, a finer k-mesh than the energies' moved an energy of adsorption by up to 0.01 eV (0.9%), a wider cell (where the site was the same) by 0.01 eV (0.9%), and more held layers by 0.04 eV (2.9%), where the percentages are of those energies' mean size.", "method": "Plane-wave PAW DFT in our DFT code. rev-vdW-DF2 made the structures and vibrations, from starts that learned potentials proposed, and r²SCAN+rVV10, optB88-vdW and RPBE are single points on those structures. optB88-vdW is close kin to rev-vdW-DF2, so their agreement shows little. RPBE has no dispersion, so it binds large fragments too weakly, to the slab and to each other. A star marks what is adsorbed. Energies are electronic, with no zero-point energy unless they say so. PET-MAD ran with D3 dispersion. The slab is Al96Ni48, with its lowest 80 atoms held, in a cell of 1.93 nm² by 30 Å, with a dipole correction. Its k-mesh is 2×2 shifted for structures and 3×3 for energies, which are extrapolated from a Gaussian smearing of 0.2 eV. Each energy had a search for lower electronic states. rev-vdW-DF2's also tested for a magnet, and the other methods have spin only where it found one. Each layer is the lowest that was found with every copy whole and touching the slab, and with no atom of the slab over about 1.8 Å from its site. It has to repeat with the cell, so an order that doesn't fit is missed. Copies may not come within bonding distance, of about 1.25 single bonds, except by metal, Si or B atoms, or as bare P. Nothing here tests a layer against breaking up, or against a compound of the film. The cell holds only a few copies, and some counts can't pack evenly in it. So where the binding jumps, and by how much, depends on the cell as well as on the ligand. ", "known_errors": ["Against 9 binding energies of H, O and small molecules on Ru, Rh and Ir, derived from measurements, the mean absolute error was 0.33 eV (29% of the mean size) in rev-vdW-DF2, 0.49 (43%) in r²SCAN+rVV10, 0.33 (29%) in optB88-vdW and 0.29 (25%) in RPBE. In rev-vdW-DF2, all of them were too strong. RPBE's error is mostly that of NH₃ and two alkanes, which it binds too weakly or not at all. In rev-vdW-DF2, 7 differences between them of over 0.2 eV (0.61 on average) were 25% off, and 100% had the right sign. So rev-vdW-DF2 missed our pass mark (0.2 eV and 25%, with differences under 50% off and 85% right in sign). Trends between faces are barely tested. No measured case had a halogen, a precursor or a large ligand, or was on Mo or a compound.", "Against the 7 densest layers seen in vacuum on Ru and Rh, the mean absolute error was 0.10 of a layer (17% of the mean size) in rev-vdW-DF2, 0.14 (23%) in r²SCAN+rVV10, 0.10 (17%) in optB88-vdW and 0.08 (14%) in RPBE. Ours end where one more molecule binds by under 30 kT, partly at assumed temperatures, and Cl's and Br's were 56% and 31% too dense in rev-vdW-DF2, though slow sticking may limit the measured ones. Against 2 measured falls of binding with coverage on Ru, the mean absolute error was 0.18 eV (41% of the mean size) in rev-vdW-DF2, 0.15 (34%) in r²SCAN+rVV10, 0.18 (40%) in optB88-vdW and 0.07 (16%) in RPBE. So rev-vdW-DF2 met our pass mark (20% in the layers, and 0.2 eV and 50% in the falls). No measured case was of a large ligand, or on Mo or a compound.", "For 42 random fragments and faces, a search twice as long from another seed differed by 0.010 eV a copy on average over 216 counts (4% of their mean change with coverage), and 0.24 at worst, where no atom of the slab had moved by over 0.8 Å. Where one had, it was 0.037 eV a copy on average over 69 counts (11% of their mean change with coverage), and 0.23 at worst.", "In 54 random cases with no spin in the narrower cells, VASP's r²SCAN+rVV10 gave the changes in a copy's mean energy with coverage within 0.011 eV of this program's on average (2.4% of their mean size), and 0.05 eV at worst."], "search": "At each count the learned potential PET-MAD began 48 to 128 relaxations, of ordered and random arrangements and of changes to the lowest. Another learned potential also ranked the lowest, with short anneals. DFT relaxed up to 5 of each count, and a lower one may exist.", "reaction": "7 CH4(g) → (EtCp)* + 9.5 H2(g)", "how_to_read": "A further copy's energy is the mean for those added since the row before. Structures have z from the clean slab's highest atom, and leave out H. Distances between copies leave out H.", "clean_face_in_rev-vdW-DF2": {"sides_Å": [[14.46, 0.0], [-5.51, 13.37]], "repeats_of_its_smallest_cell": 8, "work_function_eV": 3.88, "highest_atoms_Å": "Ni 13.11 0.91 -1.29; Ni 7.00 2.58 -1.29; Ni 0.88 4.25 -1.29; Ni 9.23 5.92 -1.29; Ni 3.12 7.59 -1.29; Ni -2.99 9.26 -1.28; Ni 5.36 10.94 -1.29; Ni -0.75 12.61 -1.29; Ni 9.63 3.23 -1.21; Ni 3.52 4.90 -1.21; Ni -2.59 6.58 -1.21; Ni 5.76 8.25 -1.21; Ni -0.35 9.92 -1.21; Ni 8.00 11.59 -1.21; Ni 1.89 13.26 -1.21; Ni 1.28 1.56 -1.21; Al 11.39 2.06 0.00; Al 5.28 3.73 0.00; Al -0.84 5.39 0.00; Al 7.52 7.07 0.00; Al 1.41 8.75 0.00; Al 9.76 10.42 0.00; Al 3.64 12.09 0.00; Al 3.04 0.38 0.00; Al 11.02 4.72 -0.05; Al 4.92 6.39 -0.05; Al -1.19 8.06 -0.06; Al 7.16 9.73 -0.06; Al 1.04 11.41 -0.05; Al -5.07 13.08 -0.05; Al 8.79 1.38 -0.06; Al 2.68 3.05 -0.06; Al -0.49 2.75 0.00; Al 7.86 4.42 -0.01; Al 1.74 6.10 -0.01; Al 10.09 7.77 -0.01; Al 3.98 9.44 -0.01; Al -2.13 11.11 0.00; Al 6.22 12.78 -0.01; Al 5.61 1.08 -0.01"}, "layers": [{"copies": 1, "per_nm²": 0.5, "each_further_copy_eV": {"rev-vdW-DF2": 5.3, "r²SCAN+rVV10": 6.18, "optB88-vdW": 5.2, "RPBE": 7.33, "range": "2.13 eV, 35% of their mean size (0.98 eV without RPBE)", "signs": "agree"}, "in_rev-vdW-DF2": {"copies_by_their_bonds": {"C to 1 Al (×3)": 1}, "bonds_to_the_slab_Å": {"C–Al": "2.04 to 2.09"}, "mean_bader_charge_e": -1.92, "work_function_eV": 3.74, "largest_move_of_a_slab_atom_Å": 0.35, "structure_Å": "C -1.47 7.15 3.53; C 0.00 6.90 3.20; C 0.33 5.58 2.59; C 1.69 5.24 2.14; C 1.72 3.69 2.02; C 0.22 3.26 2.06; C -0.51 4.49 2.45"}}, {"copies": 2, "per_nm²": 1.0, "each_further_copy_eV": {"rev-vdW-DF2": 5.42, "r²SCAN+rVV10": 6.35, "optB88-vdW": 5.29, "RPBE": 7.61, "range": "2.32 eV, 38% of their mean size (1.06 eV without RPBE)", "signs": "agree"}, "mean_of_all_copies_eV": {"rev-vdW-DF2": 5.36, "r²SCAN+rVV10": 6.26, "optB88-vdW": 5.24, "RPBE": 7.47}, "in_rev-vdW-DF2": {"copies_by_their_bonds": {"C to 1 Al (×4)": 1, "C to 1 Al (×3)": 1}, "bonds_to_the_slab_Å": {"C–Al": "2.04 to 2.53"}, "to_the_nearest_other_copy_Å": "3.65", "mean_bader_charge_e": -1.91, "work_function_eV": 3.67, "largest_move_of_a_slab_atom_Å": 0.36, "structure_Å": "C 5.52 6.91 3.47; C 6.35 5.66 3.16; C 7.70 5.90 2.55; C 8.57 4.79 2.11; C 9.99 5.39 2.01; C 9.78 6.94 2.04; C 8.34 7.11 2.39; C -1.34 7.18 3.48; C 0.13 6.88 3.22; C 0.43 5.54 2.61; C 1.77 5.21 2.11; C 1.82 3.67 2.01; C 0.33 3.22 2.09; C -0.41 4.45 2.50"}}, {"copies": 3, "per_nm²": 1.6, "each_further_copy_eV": {"rev-vdW-DF2": 5.71, "r²SCAN+rVV10": 6.56, "optB88-vdW": 5.61, "RPBE": 8.08, "range": "2.47 eV, 38% of their mean size (0.95 eV without RPBE)", "signs": "agree"}, "mean_of_all_copies_eV": {"rev-vdW-DF2": 5.47, "r²SCAN+rVV10": 6.36, "optB88-vdW": 5.36, "RPBE": 7.67}, "in_rev-vdW-DF2": {"copies_by_their_bonds": {"C to 1 Al (×4)": 3}, "bonds_to_the_slab_Å": {"C–Al": "2.05 to 2.42"}, "to_the_nearest_other_copy_Å": "3.87 to 3.94", "mean_bader_charge_e": -1.98, "work_function_eV": 3.46, "largest_move_of_a_slab_atom_Å": 0.33, "structure_Å": "C 3.82 6.47 3.30; C 3.48 5.00 3.07; C 2.13 4.71 2.50; C 1.11 5.64 2.24; C -0.20 4.93 1.98; C 0.16 3.41 2.00; C 1.70 3.38 2.14; C 8.27 13.22 3.29; C 7.96 11.75 3.07; C 6.62 11.42 2.50; C 5.58 12.31 2.24; C 4.29 11.57 1.97; C 4.69 10.05 2.00; C 6.23 10.07 2.13; C 1.09 9.65 3.55; C -0.32 9.95 3.06; C -0.55 11.31 2.48; C -1.86 11.77 2.06; C -1.78 13.32 1.93; C -0.25 13.64 2.02; C 0.40 12.32 2.31"}}, {"copies": 4, "per_nm²": 2.1, "each_further_copy_eV": {"rev-vdW-DF2": 5.65, "r²SCAN+rVV10": 6.6, "optB88-vdW": 5.51, "RPBE": 7.98, "range": "2.47 eV, 38% of their mean size (1.09 eV without RPBE)", "signs": "agree"}, "mean_of_all_copies_eV": {"rev-vdW-DF2": 5.52, "r²SCAN+rVV10": 6.42, "optB88-vdW": 5.4, "RPBE": 7.75}, "in_rev-vdW-DF2": {"copies_by_their_bonds": {"C to 1 Al (×4)": 4}, "bonds_to_the_slab_Å": {"C–Al": "2.06 to 2.41"}, "to_the_nearest_other_copy_Å": "3.87 to 3.89", "mean_bader_charge_e": -1.99, "work_function_eV": 3.38, "largest_move_of_a_slab_atom_Å": 0.3, "structure_Å": "C 3.87 6.47 3.23; C 3.52 4.99 3.03; C 2.17 4.69 2.46; C 1.15 5.63 2.17; C -0.17 4.90 1.96; C 0.20 3.38 2.00; C 1.73 3.37 2.14; C 11.06 2.93 3.51; C 9.65 3.24 3.03; C 9.43 4.61 2.46; C 8.12 5.08 2.05; C 8.22 6.63 1.94; C 9.76 6.94 2.02; C 10.39 5.60 2.29; C 8.84 10.40 3.50; C 7.99 11.59 3.03; C 6.65 11.26 2.46; C 5.71 12.29 2.05; C 4.32 11.61 1.94; C 4.62 10.07 2.02; C 6.10 9.99 2.29; C 1.06 9.63 3.52; C -0.35 9.95 3.04; C -0.56 11.32 2.47; C -1.87 11.79 2.04; C -1.78 13.33 1.93; C -0.24 13.64 2.02; C 0.40 12.32 2.31"}}, {"copies": 5, "per_nm²": 2.6, "each_further_copy_eV": {"rev-vdW-DF2": 6.29, "r²SCAN+rVV10": 7.11, "optB88-vdW": 6.06, "RPBE": 8.04, "range": "1.98 eV, 29% of their mean size (1.05 eV without RPBE)", "signs": "agree"}, "mean_of_all_copies_eV": {"rev-vdW-DF2": 5.67, "r²SCAN+rVV10": 6.56, "optB88-vdW": 5.53, "RPBE": 7.81}, "in_rev-vdW-DF2": {"copies_by_their_bonds": {"C to 1 Al": 2, "C to 1 Al (×4)": 2, "C to 1 Al (×2)": 1}, "bonds_to_the_slab_Å": {"C–Al": "2.05 to 2.42"}, "to_the_nearest_other_copy_Å": "3.30 to 3.81", "mean_bader_charge_e": -1.27, "work_function_eV": 3.53, "largest_move_of_a_slab_atom_Å": 0.32, "structure_Å": "C 5.48 4.93 4.60; C 5.87 4.91 3.11; C 6.63 3.67 2.73; C 7.98 3.61 2.29; C 8.36 2.19 2.23; C 7.20 1.45 2.61; C 6.15 2.35 2.86; C 12.00 4.52 5.18; C 10.89 4.38 4.13; C 10.45 5.69 3.55; C 9.17 6.31 3.76; C 9.11 7.50 3.07; C 10.37 7.69 2.35; C 11.19 6.54 2.73; C 7.97 11.71 4.52; C 8.03 11.32 3.04; C 6.66 11.13 2.47; C 6.00 9.92 2.28; C 4.54 10.11 1.99; C 4.35 11.67 1.95; C 5.79 12.24 2.09; C 1.84 8.83 4.62; C 1.15 8.57 3.28; C 0.25 9.68 2.85; C -1.12 9.61 2.68; C -1.64 10.91 2.30; C -0.50 11.80 2.35; C 0.65 11.04 2.61; C 2.55 1.12 3.58; C 1.17 1.52 3.08; C 1.03 2.88 2.49; C 2.07 3.80 2.21; C 1.48 5.19 1.98; C -0.08 4.95 1.95; C -0.24 3.42 2.10"}}, {"copies": 6, "per_nm²": 3.1, "each_further_copy_eV": {"rev-vdW-DF2": 7.14, "r²SCAN+rVV10": 7.84, "optB88-vdW": 6.92, "RPBE": 9.72, "range": "2.80 eV, 35% of their mean size (0.92 eV without RPBE)", "signs": "agree"}, "mean_of_all_copies_eV": {"rev-vdW-DF2": 5.92, "r²SCAN+rVV10": 6.77, "optB88-vdW": 5.76, "RPBE": 8.13}, "in_rev-vdW-DF2": {"copies_by_their_bonds": {"C to 1 Al (×2)": 4, "C to 1 Al (×3)": 2}, "bonds_to_the_slab_Å": {"C–Al": "2.02 to 2.44"}, "to_the_nearest_other_copy_Å": "3.27 to 3.43", "mean_bader_charge_e": -1.19, "work_function_eV": 3.48, "largest_move_of_a_slab_atom_Å": 0.58, "structure_Å": "C 9.02 8.58 4.63; C 8.10 7.94 3.59; C 8.66 6.67 3.02; C 7.95 5.46 2.81; C 8.83 4.46 2.34; C 10.16 5.05 2.28; C 10.00 6.42 2.70; C -2.62 14.63 4.72; C -1.79 14.73 3.43; C -1.28 13.40 2.95; C -2.01 12.19 2.79; C -1.15 11.17 2.35; C 0.19 11.74 2.25; C 0.06 13.12 2.62; C 6.89 11.72 4.53; C 7.89 11.95 3.40; C 8.18 13.39 3.11; C 9.25 13.88 2.29; C 9.14 15.35 2.25; C 8.01 15.67 3.07; C 7.43 14.50 3.55; C 4.39 5.00 4.92; C 3.75 5.24 3.54; C 3.87 6.68 3.13; C 4.87 7.23 2.30; C 4.67 8.69 2.24; C 3.53 8.94 3.08; C 3.04 7.74 3.58; C -0.69 8.98 5.00; C -1.69 8.22 4.12; C -1.03 7.34 3.10; C -0.23 7.82 1.92; C 0.68 6.59 1.62; C -0.24 5.42 2.01; C -1.05 5.98 3.11; C 2.13 14.25 5.31; C 2.70 14.94 4.07; C 3.39 14.03 3.10; C 4.19 14.51 1.92; C 5.10 13.29 1.60; C 4.20 12.11 2.01; C 3.39 12.67 3.11"}}, {"copies": 8, "per_nm²": 4.1, "each_further_copy_eV": {"rev-vdW-DF2": 7.09, "r²SCAN+rVV10": 8.1, "optB88-vdW": 6.72, "RPBE": 8.74, "range": "2.02 eV, 26% of their mean size (1.38 eV without RPBE)", "signs": "agree"}, "mean_of_all_copies_eV": {"rev-vdW-DF2": 6.21, "r²SCAN+rVV10": 7.1, "optB88-vdW": 6.0, "RPBE": 8.28}, "in_rev-vdW-DF2": {"copies_by_their_bonds": {"C to 1 Al": 8}, "bonds_to_the_slab_Å": {"C–Al": "2.05"}, "to_the_nearest_other_copy_Å": "3.31", "mean_bader_charge_e": -0.7, "work_function_eV": 4.18, "largest_move_of_a_slab_atom_Å": 0.28, "structure_Å": "C -1.48 8.95 6.44; C -1.29 8.50 4.99; C -1.73 9.52 3.98; C -2.97 10.28 4.05; C -2.98 11.20 3.03; C -1.76 11.05 2.23; C -1.02 9.96 2.89; C 6.86 10.63 6.44; C 7.06 10.17 4.99; C 6.61 11.19 3.98; C 5.38 11.95 4.05; C 5.37 12.87 3.03; C 6.59 12.72 2.23; C 7.33 11.63 2.89; C 0.76 12.30 6.44; C 0.95 11.84 4.99; C 0.50 12.86 3.98; C -0.73 13.62 4.05; C -0.74 14.54 3.03; C 0.48 14.40 2.23; C 1.22 13.30 2.89; C 9.10 13.97 6.44; C 9.30 13.51 4.99; C 8.85 14.53 3.98; C 7.62 15.29 4.05; C 7.61 16.21 3.03; C 8.83 16.07 2.23; C 9.57 14.97 2.89; C 8.50 2.27 6.44; C 8.70 1.81 4.99; C 8.25 2.83 3.98; C 7.02 3.59 4.05; C 7.00 4.51 3.03; C 8.23 4.37 2.23; C 8.96 3.27 2.89; C 2.39 3.94 6.44; C 2.58 3.48 4.99; C 2.14 4.50 3.98; C 0.91 5.26 4.05; C 0.89 6.18 3.03; C 2.12 6.04 2.23; C 2.85 4.94 2.89; C 10.74 5.61 6.44; C 10.94 5.15 4.99; C 10.49 6.17 3.98; C 9.26 6.93 4.05; C 9.24 7.85 3.03; C 10.47 7.71 2.23; C 11.20 6.62 2.89; C 4.62 7.28 6.44; C 4.82 6.82 4.99; C 4.37 7.84 3.98; C 3.14 8.61 4.05; C 3.13 9.53 3.03; C 4.36 9.38 2.23; C 5.09 8.29 2.89"}}, {"copies": 9, "per_nm²": 4.7, "each_further_copy_eV": {"rev-vdW-DF2": 8.85, "r²SCAN+rVV10": 9.56, "optB88-vdW": 8.77, "RPBE": 13.14, "range": "4.37 eV, 43% of their mean size (0.79 eV without RPBE)", "signs": "agree"}, "mean_of_all_copies_eV": {"rev-vdW-DF2": 6.5, "r²SCAN+rVV10": 7.38, "optB88-vdW": 6.31, "RPBE": 8.82}, "in_rev-vdW-DF2": {"copies_by_their_bonds": {"C to 1 Al": 7, "C to 1 Al (×4)": 1, "C to 1 Al (×2); C to 2 Al": 1}, "bonds_to_the_slab_Å": {"C–Al": "2.01 to 2.38"}, "to_the_nearest_other_copy_Å": "3.02 to 3.29", "mean_bader_charge_e": -1.0, "work_function_eV": 3.97, "largest_move_of_a_slab_atom_Å": 0.39, "structure_Å": "C -0.19 -0.01 6.18; C 0.51 -0.23 4.84; C 0.15 0.78 3.79; C -0.89 1.76 3.95; C -0.77 2.71 2.97; C 0.31 2.35 2.07; C 0.84 1.08 2.61; C 6.21 3.57 6.95; C 6.54 2.68 5.74; C 6.70 3.45 4.46; C 5.81 4.49 4.01; C 6.27 4.98 2.81; C 7.52 4.29 2.42; C 7.69 3.30 3.53; C 8.99 7.72 5.32; C 8.88 6.76 4.11; C 8.78 7.56 2.85; C 9.87 8.27 2.16; C 9.23 9.62 1.75; C 7.76 9.23 1.57; C 7.56 7.97 2.33; C -0.97 8.93 6.39; C -1.58 8.34 5.11; C -1.87 9.38 4.07; C -2.85 10.44 4.24; C -2.77 11.29 3.17; C -1.73 10.83 2.24; C -1.23 9.59 2.88; C 2.19 3.63 6.36; C 2.48 3.26 4.90; C 2.09 4.33 3.93; C 0.85 5.07 3.98; C 0.83 6.01 2.98; C 2.07 5.90 2.20; C 2.81 4.80 2.85; C 5.62 10.67 6.32; C 6.58 10.70 5.13; C 6.26 11.75 4.09; C 5.08 12.59 4.05; C 5.15 13.40 2.95; C 6.38 13.10 2.20; C 7.04 12.07 3.01; C 0.87 12.33 6.27; C 0.88 11.94 4.78; C 0.41 13.03 3.87; C -0.90 13.65 3.90; C -0.98 14.60 2.91; C 0.28 14.62 2.17; C 1.12 13.63 2.85; C 3.15 7.76 5.10; C 4.02 8.15 3.91; C 3.37 9.06 2.91; C 2.04 9.26 2.71; C 1.82 10.34 1.70; C 3.17 11.07 1.67; C 4.14 9.91 1.98; C 9.99 3.88 6.57; C 10.92 3.15 5.59; C 11.17 3.98 4.37; C 10.63 3.83 3.12; C 10.98 4.98 2.27; C 11.87 5.79 3.13; C 11.95 5.20 4.36"}}], "denser_layers": "With 10 copies PET-MAD's relaxations left no such layer: two copies came within bonding distance (64 starts). DFT didn't try that count. Beyond 8 in the cell further copies bind over 3.5 eV more weakly than a lone one in rev-vdW-DF2, so those rows are forced packings. A real layer may saturate well before that.", "whether_the_methods_agree_on_further_copies": {"margin_eV": 0.05, "on_each_member's_sign": {"agree": 8, "disagree": 0}, "on_each_pair's_order": {"agree": 25, "disagree": 1, "too_close_to_tell": 2}}, "run_times": ["a search for a fragment's layers with the learned potential PET-MAD (304 atoms): 15,605 s on 16 vCPUs (AMD EPYC).", "anneals by molecular dynamics, and relaxations with a learned potential, and not DFT, 8 runs (160 to 288 atoms): 121 to 152 s each on one shared H100.", "relaxations with a learned potential, and not DFT, 8 runs (160 to 288 atoms): 2 to 9 s each on one shared H100.", "rev-vdW-DF2 relaxation of a slab in our DFT code, 35 runs (144 to 288 atoms): 128 to 3,182 s each on 16 vCPUs (AMD EPYC, Intel Xeon).", "a run of our DFT code that needed more memory, 4 runs (144 to 192 atoms): 215 to 572 s each on 16 vCPUs (AMD EPYC, Intel Xeon).", "rev-vdW-DF2 single point on a slab in our DFT code, with a search for lower electronic states, 9 runs (144 to 288 atoms): 291 to 685 s each on 32 vCPUs (AMD EPYC, Intel Xeon).", "r²SCAN+rVV10 single point on a slab in our DFT code, with a search for lower electronic states, 4 runs (144 to 192 atoms): 364 to 1,614 s each on 16 vCPUs (AMD EPYC, Intel Xeon).", "optB88-vdW single point on a slab in our DFT code, with a search for lower electronic states, 4 runs (144 to 192 atoms): 141 to 609 s each on 16 vCPUs (AMD EPYC, Intel Xeon).", "RPBE single point on a slab in our DFT code, with a search for lower electronic states, 4 runs (144 to 192 atoms): 105 to 268 s each on 16 vCPUs (AMD EPYC, Intel Xeon).", "rev-vdW-DF2 single point on a slab in our DFT code, with a search for lower electronic states (144 atoms): 91 s on 16 vCPUs (Intel Xeon).", "r²SCAN+rVV10 single point on a slab in our DFT code, with a search for lower electronic states, 5 runs (208 to 288 atoms): 237 to 666 s each on 32 vCPUs (AMD EPYC, Intel Xeon).", "optB88-vdW single point on a slab in our DFT code, with a search for lower electronic states, 5 runs (208 to 288 atoms): 84 to 100 s each on 32 vCPUs (AMD EPYC, Intel Xeon).", "RPBE single point on a slab in our DFT code, with a search for lower electronic states, 5 runs (208 to 288 atoms): 64 to 296 s each on 32 vCPUs (AMD EPYC, Intel Xeon)."]}